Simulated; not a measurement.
{"formula": "Ac3Si2S8I", "space_group": "C2/c", "property": "point defect", "of": {"defect": "Mg on Ac's site", "site": ["Ac", "8f", 0.1953, 0.3831, 0.6782]}, "method": {"name": "HSE06 supercell at one k-point, with the atoms held where r²SCAN+rVV10 left them after a search in PBEsol, and corrected for its size", "program": "VASP 6.6.1, with our DFT code for the band gap and the permittivities, and pydefect 0.10.1 for the correction", "known_error": "Only two deep acceptors' levels were checked, which were 0.06 and 0.13 eV deeper than measured; it binds localised holes less deeply than our study in r²SCAN, by up to 2 eV in the widest gaps."}, "notes": ["Charges from +1 to −1 were calculated, in a supercell of 84 atoms whose images lie 11.1 Å apart. There, at one mean-value k-point, away from Γ, VASP relaxed twelve defect structures with PBEsol, and then, with r²SCAN+rVV10, the best at each charge that the defect held. A relaxation stops, often at its first step in the second functional, once it is predicted to gain under 4 meV more in the first or 8 meV in the second, and that gain is counted. One that runs out of steps may have up to 50 meV left. The size correction (after Kumagai and Oba) uses a static permittivity of 10.8 to 12.1 by axis. Of two sites it is on the one that is lowest at a charge of −1, by 0.26 eV in PBEsol. Its other charges were started only there, and on another site its levels may differ.", "This Mg has no valence electron left to give once the defect's charge is −1, so at +1 the further holes are on the host's atoms. Only the nearest neighbours are listed, so longer bonds may be left out.", "The remaining notes are on the crystal's structure and ground state.", "The gap in r²SCAN+rVV10 is typically 20 to 30% too narrow, by our tests."], "caution": "Some of these results are doubtful; see the notes after them.", "values": {"host_band_gap_eV": 4.01, "stable_charges": [1, -1], "transition_levels": [{"charges": "+1/-1", "above_valence_band_eV": 1.09, "below_conduction_band_eV": 2.91}]}, "structure": {"cell": {"a": 16.533, "b": 8.113, "c": 11.149, "beta": 98.15}, "sites": [["Ac", "4e", 0, 0.0891, 0.25], ["Ac", "8f", 0.1953, 0.3831, 0.6782], ["Si", "8f", 0.1599, 0.0374, 0.0304], ["S", "8f", 0.0702, 0.1467, 0.5416], ["S", "8f", 0.1457, 0.2379, 0.1461], ["S", "8f", 0.1515, 0.1042, 0.8459], ["S", "8f", 0.2223, 0.4313, 0.4146], ["I", "4e", 0, 0.5155, 0.25]], "relaxed_in": "r²SCAN+rVV10", "starting_structure": "a guess, made by putting other elements into another crystal's structure, and relaxing or resizing it with learned potentials"}, "ground_state": {"method": "r²SCAN+rVV10", "program": "our DFT code", "energy_above_hull_meV_per_atom": 0, "magnetic_order": "none"}, "notes_on_the_results": {"notes": ["VASP then ran HSE06 on four of the defect's structures and on the perfect cell, with the atoms held. Those are the states that were stable in r²SCAN or might become so, and the hybrid hasn't tested any other charge. The valence-band top is the perfect cell's highest level, moved by r²SCAN's step from its k-point to the true top, and the gap of 4.0 eV is HSE06's by our DFT code. These values leave out spin–orbit coupling, which narrows the ground state's gap by 0.08 eV.", "As the Fermi level rises through the gap, the defect's charge goes from +1 to −1. (+1/−1) lies 1.09 eV above the valence-band top and 2.91 eV below the conduction-band bottom. It takes more than one electron at once (negative U), and there the charge 0 lies 0.26 eV higher.", "Counting from the valence-band top, the study from r²SCAN+rVV10's energies, in the same gap, has (+1/0) at 0.93 eV; (0/−1) at 1.08 eV. That study's energy at a charge of 0 isn't plain r²SCAN's, whose self-interaction tends to spread a carrier. The trapped hole's energy is taken from its orbital, as calculated in the same structure without that carrier.", "At a charge of −1, it has 5 S at 2.57 to 2.72 Å, where Ac had 8 S at 3.01 to 3.20 Å and 1 I at 3.53 Å (of which 3 S are now 3.61 to 3.88 Å away and 1 I is now 4.29 Å away), and lies 1.0 Å off the site. At a charge of +1, it has 5 S at 2.51 to 2.75 Å and 1 Si at 3.05 Å, where Ac had 8 S at 3.01 to 3.20 Å and 1 I at 3.53 Å (of which 3 S are now 3.73 to 4.25 Å away and 1 I is now 4.27 Å away), and lies 1.0 Å off the site, and two S have formed a bond of 2.11 Å.", "With self-interaction taken out, the study in r²SCAN traps a hole 1.08 eV from the valence-band top, at a charge of 0. Methods can differ by half an eV or more on such a carrier, even on one structure.", "HSE06 often makes so wide a gap too narrow, by a few tenths of an eV or, in the widest, by over 2 eV, so levels may lie further from one edge or both than is given, and one just inside the true gap may be missed."]}, "run_times": {"this_property": ["Our DFT code, r²SCAN single point (28 atoms, 18 k-points): 1.7 min on 4 vCPUs (Intel Xeon).", "Our DFT code, r²SCAN single point (28 atoms, 64 k-points): 20 s on 16 vCPUs (AMD EPYC).", "Our DFT code, r²SCAN single point with band energies, 4 runs (28 atoms): from 19 s (18 k-points, bands at 24 k-points) to 1.9 min (18 k-points, bands at 50 k-points) on 16 vCPUs, summing to 3.4 min.", "Our DFT code, HSE06 single point with band energies (28 atoms, 9 k-points, bands at 1 k-point): 5.7 min on 32 vCPUs (Intel Xeon).", "Our DFT code, r²SCAN DFPT Γ-point phonons, permittivity and Born charges with their ground state (28 atoms, 18 k-points, 144-point k-mesh for the field's response in a reduced basis): 85 min on 16 vCPUs (Intel Xeon).", "pydefect, finite-size charge corrections, 22 runs: 2 to 5 s each on 4 vCPUs, summing to 61 s.", "Its runs, timed or not, include those on the perfect crystal, and the semilocal search for the defect's structures."]}}